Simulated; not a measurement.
{"formula": "Nb6Mn5Ru", "space_group": "Immm", "property": "magnetic ground state among collinear orders", "method": {"name": "r²SCAN", "program": "dft", "known_error": "On metals of V to Ni other than oxides and halides in our tests, it told rightly whether a magnet has a net moment or is an antiferromagnet in 82 of 96, made strong magnets' net moments 14% too large on average, and gave moments to 13 of 22 that have no magnetic order. Its competing phases and elements may have used any of our builds. Put on one zero, their energies agreed within 0.13 meV per atom in nine of ten, but about one magnetic run in fifty ended in another state."}, "structure": {"cell": {"a": 4.345, "b": 6.145, "c": 13.02}, "sites": [["Nb", "4g", 0, 0.2438, 0], ["Nb", "8l", 0, 0.2529, 0.3306], ["Mn", "2b", 0, 0.5, 0.5], ["Mn", "4i", 0, 0, 0.1665], ["Mn", "4j", 0.5, 0, 0.3334], ["Ru", "2c", 0.5, 0.5, 0]], "relaxed_in": "r²SCAN", "starting_structure": "a calculated one from the Alexandria database"}, "values": {"magnetic_order": "none", "kind_of_order_is_decided_in_this_method": true, "net_moment_μB_per_formula_unit": 0.0}, "ground_state": {"method": "r²SCAN", "program": "dft", "energy_above_hull_meV_per_atom": 87}, "notes_on_the_results": {"notes": ["No lower state came from starting with parallel or opposed spins."]}}